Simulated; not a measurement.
{"subject": "A step of wet etching: the Si–O bond of Si(OH)₃–OSi(OH)₃, attacked in water by OH⁻ with N(CH₃)₄⁺, with 3 further water molecules", "context": "The cluster is a free molecule that stands for one site of SiO₂, with no lattice to hold it. The etchant is met in concentrated TMAH. Clusters and etchants are crossed systematically, so this needn't be a workable etch, and one step's rate isn't a film's etch rate.", "cluster_smiles": "O[Si](O)(O)[O:2][Si:1](O)(O)O", "etchant_smiles": "[OH-:3].C[N+](C)(C)C", "numbered_atoms": "1 is the centre, 2 leaves it, and 3 or an atom like it attacks. Protons on N, O, S and halogens are free to move, so the names are of the starting forms.", "total_charge": 0, "method": {"search": "A learned potential (OrbMol-v2), with a correction for the solvent that we fitted to DFT, searched at random for the complexes, intermediates and saddles, with protons passing directly or by way of the other molecules. It kept only paths on which the named etchant breaks the named bond, though a water may bind the centre too, and which leave the cluster's other bonds whole. So an attack by another of the molecules, on another bond or on a capping group may be faster. Most of that search ran on a quicker network that we taught to copy the potential, which then refined the lowest. All structures are closed shells, so no path by way of radicals, or of the solid's own electrons and holes, was searched.", "structures_and_vibrations": "B3LYP-D4 in PySCF, in a C-PCM continuum of water with SMD's radii (but at least 2 Å for metals), then converged the lowest candidates, followed each saddle downhill to both its ends by relaxations in short steps, and gave the vibrations, by differences of its forces. Its basis is def2-SVP on H to F, and def2-TZVP on heavier atoms without the main groups' f functions, with diffuse functions on N, chalcogens and halogens. Every structure, vibration and energy here is from DFT or beyond. ", "energies": "Final energies are single points by PySCF, in the def2-TZVPD basis with density fitting, in SMD's continuum of water at 25 °C, with SMD18's radii for Br and I and at least 2 Å for each metal. Elements past Kr have def2's scalar-relativistic core potentials, and there is no other relativity, no spin–orbit coupling and no counterpoise correction. The second continuum is C-PCM, with 1.2 times the van der Waals radii (1.32 Å for H, and at least 2.4 Å for metals) and no surface tensions. The values in a vacuum are on the same structures. There most ions with two or more negative charges don't bind their last electrons, which only the basis holds in. CCSD(T) is a composite estimate of its basis limit in a vacuum, with ωB97M-V's solvation energy added: Hartree–Fock in quadruple zeta, MP2's correlation extrapolated from triple and quadruple zeta (both by PySCF), and Psi4's DLPNO-CCSD(T) less its local MP2 in triple zeta, with its normal cut-offs, but for a tight one on pairs and looser ones on triples. The bases are jun-cc-pV(n+d)Z for H, B to F and Al to Cl, cc-pwCVnZ for the d block, and aug-cc-pwCVnZ less its highest diffuse shell for the heavier p block, with core potentials from Cu on. The d block's outer cores and the heavier p block's d shells are correlated, and other cores are frozen. On 14 small reactions of ours, the local approximation was 0.014 eV (0.6% of their mean size) from canonical CCSD(T) on average, and at most 0.04 eV (3%), and bound every complex a little too weakly.", "charges_and_bond_orders": "Charges, Wiberg's bond orders (both in intrinsic atomic orbitals) and frontier levels are ωB97M-V's in SMD. Atoms are numbered by their lines in that point's own structure, and angles are in degrees.", "free_energies": "A free energy adds to each method's energy the zero-point and thermal terms of a rigid rotor and harmonic oscillator, with Grimme's free-rotor entropy for soft modes, at 1 mol/L. Each state is the lowest arrangement that was found for it, with no symmetry number or entropy of conformers, so values are for one bond. Changes of conformer and of hydrogen bonds, the moves of protons away from an intermediate's centre or within the reactants' and products' complexes, and a metal's uptake of water are all taken to be fast.", "barriers_and_rates": "The barrier is the largest rise in free energy along the path, from the separate reactants, their complex, or any intermediate that is reached before that rise's top. B3LYP-D4, with estimated thermal terms, judges which minima off the path are so reached. But where such a minimum seemed deep enough to raise the barrier, and its way in lay within about 30 kJ/mol of that top, ωB97M-V at 25 °C settles it for all methods. Every method's barrier is along the path that is lowest by ωB97M-V, which needn't be its own lowest. Rates are Eyring's, with no tunnelling or recrossing. The continuum is that of pure water at 25 °C at every temperature, which is a rough stand-in for a hot or concentrated bath, and its own entropy is counted in the energy. Bringing molecules together costs a gas's entropy here, so a barrier from the separate reactants probably grows too fast with temperature, by roughly 15 kJ/mol in 100 K, and these rates give no reliable activation energy."}, "known_errors": "These calculations missed their check against measurements, in every method. On 31 measured rates of molecules in water, ωB97M-V's barriers are 13 kJ/mol (17%) off on average, which is over a hundredfold in rate. It orders 49 of 53 clearly different pairs of molecules' rates rightly, but its differences are about as far off as the measured ones are large. Against 19 etch rates of Si, Ge and their compounds, each taken as one site's barrier, it's 27 kJ/mol (30%) off, and orders only 16 of 21 clear pairs rightly, so it doesn't predict selectivities. Its 22 activation energies are 30 kJ/mol (51%) too low on average. No molecule tested an oxidation, fluoride's attack on Si, or any bond of Si or Ge but Si–O, and nothing tested HfO₂, ZrO₂, a low-k film or any III–V compound but AlN. For Si–O bonds, ωB97M-V's barriers are 13 kJ/mol (19%) too high on average for four methylsiloxanes with H₃O⁺ and OH⁻, but 30 (30%) too low against six etch rates of silica. Water's own path also runs in such a bath, so a barrier above water's doesn't mean that this etchant slows the step. In our own tests, three new searches in place of the one, with an earlier and less thorough way of following them up, moved 102 barriers by 4 kJ/mol (6%) on average, 13 of them by over 10, and by at most 26. Converging and vibrating the structures again in a triple-zeta basis on every atom moved 21 smaller cases' barriers by 1.2 kJ/mol (1.4%) on average, and by at most 4. The forces leave out the grid's response. Adding it, on a finer grid, moved 34 structures' free energies by 0.3 kJ/mol on average (0.4% of a typical barrier), and by at most 3.", "separate_reactants": {"about": "The zero of every level is the cluster alone at 1 mol/L, and the etchant together with its waters at 1 mol/L, each in the continuum. That leaves out the coming together of C₄H₁₂N⁺ and OH⁻ from a dilute bath, whose free energy is +6 kJ/mol by ωB97M-V at 1 mol/L, from three waters round each.", "cluster": {"centre": "Si6", "centre's_charge": 1.98, "centre's_neighbours": [{"atoms": "Si6–O5", "group": "O(Si), which leaves", "length_ang": 1.624, "bond_order": 0.7, "charge": -1.03, "hydrogen_bonds_accepted": 0}, {"atoms": "Si6–O7", "group": "OH", "length_ang": 1.631, "bond_order": 0.75, "charge": -0.92, "hydrogen_bonds_accepted": 0, "angle_from_the_leaving_atom": 113}, {"atoms": "Si6–O8", "group": "OH", "length_ang": 1.633, "bond_order": 0.75, "charge": -0.92, "hydrogen_bonds_accepted": 0, "angle_from_the_leaving_atom": 106}, {"atoms": "Si6–O9", "group": "OH", "length_ang": 1.634, "bond_order": 0.76, "charge": -0.92, "hydrogen_bonds_accepted": 0, "angle_from_the_leaving_atom": 110}], "highest_filled_eV": -11.518, "lowest_empty_eV": 0.468}, "etchant_with_its_waters": {"molecules": "C₄H₁₂N⁺ + OH⁻ + 3 H₂O", "highest_filled_eV": -9.823}}, "mechanism": "associative: the centre takes a new group, and the bond breaks afterwards", "lowest_path_found": [{"point": "the reactants' complex", "molecules": "Si₂H₅O₇⁻ + C₄H₁₂N⁺ + 4 H₂O", "free_energy_at_25_C_kJ_per_mol": {"ωB97M-V": -35.5, "PBE0-D3(BJ)": -41.2, "r²SCAN-D4": -42.6, "LC-ωPBE-D3(BJ)": -33.3, "ωB97M-V in C-PCM": -46.9}, "energy_without_thermal_terms_by_ωB97M-V_kJ_per_mol": -117.0, "centre": "Si6", "centre's_charge": 1.93, "centre's_neighbours": [{"atoms": "Si6–O5", "group": "O(Si), which leaves", "length_ang": 1.632, "bond_order": 0.71, "charge": -1.03, "hydrogen_bonds_accepted": 0}, {"atoms": "Si6–O7", "group": "OH", "length_ang": 1.63, "bond_order": 0.76, "charge": -0.94, "hydrogen_bonds_accepted": 0, "angle_from_the_leaving_atom": 111}, {"atoms": "Si6–O8", "group": "OH", "length_ang": 1.636, "bond_order": 0.76, "charge": -0.94, "hydrogen_bonds_accepted": 0, "angle_from_the_leaving_atom": 110}, {"atoms": "Si6–O9", "group": "OH", "length_ang": 1.637, "bond_order": 0.75, "charge": -0.91, "hydrogen_bonds_accepted": 0, "angle_from_the_leaving_atom": 111}]}, {"point": "saddle 1", "what": "Between the two ends of its descents, Si6–O17 forms, H20 moves from O10 to O3 and H40 moves from O17 to O10.", "unstable_mode_per_cm": "1064i", "that_mode_mostly_changes": ["O3–H20", "O10–H20", "O10–H40", "O17–H40"], "free_energy_at_25_C_kJ_per_mol": {"ωB97M-V": 22.8, "PBE0-D3(BJ)": 16.9, "r²SCAN-D4": 6.9, "LC-ωPBE-D3(BJ)": 22.4, "ωB97M-V in C-PCM": 9.5}, "energy_without_thermal_terms_by_ωB97M-V_kJ_per_mol": -56.3, "centre": "Si6", "centre's_charge": 1.87, "centre's_neighbours": [{"atoms": "Si6–O5", "group": "O(Si), which leaves", "length_ang": 1.652, "bond_order": 0.67, "charge": -1.02, "hydrogen_bonds_accepted": 0}, {"atoms": "Si6–O7", "group": "OH", "length_ang": 1.674, "bond_order": 0.71, "charge": -0.92, "hydrogen_bonds_accepted": 0, "angle_from_the_leaving_atom": 116}, {"atoms": "Si6–O8", "group": "OH", "length_ang": 1.687, "bond_order": 0.68, "charge": -0.89, "hydrogen_bonds_accepted": 1, "angle_from_the_leaving_atom": 121}, {"atoms": "Si6–O9", "group": "OH", "length_ang": 1.747, "bond_order": 0.58, "charge": -0.9, "hydrogen_bonds_accepted": 1, "angle_from_the_leaving_atom": 93}, {"atoms": "Si6–O17", "group": "OH₂", "length_ang": 1.913, "bond_order": 0.41, "charge": -0.77, "hydrogen_bonds_accepted": 0, "angle_from_the_leaving_atom": 90}], "other_changing_bonds": [{"atoms": "O3–H20", "length_ang": 1.243, "bond_order": 0.39}, {"atoms": "O10–H20", "length_ang": 1.183, "bond_order": 0.46}, {"atoms": "O10–H40", "length_ang": 1.265, "bond_order": 0.38}, {"atoms": "O17–H40", "length_ang": 1.162, "bond_order": 0.47}], "other_imaginary_modes_counted_as_real_per_cm": ["7i"]}, {"point": "intermediate 1", "what": "an adduct", "molecules": "Si₂H₇O₈⁻ + C₄H₁₂N⁺ + 3 H₂O", "free_energy_at_25_C_kJ_per_mol": {"ωB97M-V": -12.0, "PBE0-D3(BJ)": -8.2, "r²SCAN-D4": -13.0, "LC-ωPBE-D3(BJ)": -7.5, "ωB97M-V in C-PCM": -25.0}, "energy_without_thermal_terms_by_ωB97M-V_kJ_per_mol": -103.3, "centre": "Si6", "centre's_charge": 1.86, "centre's_neighbours": [{"atoms": "Si6–O5", "group": "O(Si), which leaves", "length_ang": 1.662, "bond_order": 0.63, "charge": -1.03, "hydrogen_bonds_accepted": 0}, {"atoms": "Si6–O7", "group": "OH", "length_ang": 1.689, "bond_order": 0.69, "charge": -0.92, "hydrogen_bonds_accepted": 0, "angle_from_the_leaving_atom": 120}, {"atoms": "Si6–O8", "group": "OH", "length_ang": 1.692, "bond_order": 0.69, "charge": -0.93, "hydrogen_bonds_accepted": 0, "angle_from_the_leaving_atom": 120}, {"atoms": "Si6–O9", "group": "OH", "length_ang": 1.815, "bond_order": 0.5, "charge": -0.85, "hydrogen_bonds_accepted": 2, "angle_from_the_leaving_atom": 88}, {"atoms": "Si6–O17", "group": "OH", "length_ang": 1.775, "bond_order": 0.55, "charge": -0.9, "hydrogen_bonds_accepted": 1, "angle_from_the_leaving_atom": 89}], "imaginary_modes_counted_as_real_per_cm": ["7i"]}, {"point": "saddle 2", "what": "Between the two ends of its descents, Si6–O5 breaks.", "unstable_mode_per_cm": "156i", "that_mode_mostly_changes": ["O5–Si6"], "free_energy_at_25_C_kJ_per_mol": {"ωB97M-V": 9.1, "PBE0-D3(BJ)": 15.4, "r²SCAN-D4": 10.9, "LC-ωPBE-D3(BJ)": 15.9, "ωB97M-V in C-PCM": 7.2}, "energy_without_thermal_terms_by_ωB97M-V_kJ_per_mol": -77.9, "centre": "Si6", "centre's_charge": 1.89, "centre's_neighbours": [{"atoms": "Si6–O5", "group": "O(Si), which leaves", "length_ang": 2.231, "bond_order": 0.25, "charge": -1.05, "hydrogen_bonds_accepted": 1}, {"atoms": "Si6–O7", "group": "OH", "length_ang": 1.664, "bond_order": 0.71, "charge": -0.92, "hydrogen_bonds_accepted": 0, "angle_from_the_leaving_atom": 81}, {"atoms": "Si6–O8", "group": "OH", "length_ang": 1.689, "bond_order": 0.65, "charge": -0.95, "hydrogen_bonds_accepted": 0, "angle_from_the_leaving_atom": 174}, {"atoms": "Si6–O9", "group": "OH", "length_ang": 1.655, "bond_order": 0.73, "charge": -0.93, "hydrogen_bonds_accepted": 0, "angle_from_the_leaving_atom": 87}, {"atoms": "Si6–O10", "group": "OH", "length_ang": 1.661, "bond_order": 0.71, "charge": -0.92, "hydrogen_bonds_accepted": 0, "angle_from_the_leaving_atom": 82}]}, {"point": "the products' complex", "molecules": "SiH₃O₄⁻ + SiH₄O₄ + C₄H₁₂N⁺ + 3 H₂O", "free_energy_at_25_C_kJ_per_mol": {"ωB97M-V": -20.9, "PBE0-D3(BJ)": -26.8, "r²SCAN-D4": -30.2, "LC-ωPBE-D3(BJ)": -15.7, "ωB97M-V in C-PCM": -32.7}, "energy_without_thermal_terms_by_ωB97M-V_kJ_per_mol": -104.5, "centre": "Si6", "centre's_charge": 1.93, "centre's_neighbours": [{"atoms": "Si6–O5", "group": "O(Si), which leaves", "length_ang": 3.412, "bond_order": 0, "charge": -1.07, "hydrogen_bonds_accepted": 2}, {"atoms": "Si6–O7", "group": "OH", "length_ang": 1.639, "bond_order": 0.75, "charge": -0.95, "hydrogen_bonds_accepted": 0}, {"atoms": "Si6–O8", "group": "OH", "length_ang": 1.642, "bond_order": 0.74, "charge": -0.92, "hydrogen_bonds_accepted": 0}, {"atoms": "Si6–O9", "group": "OH", "length_ang": 1.627, "bond_order": 0.78, "charge": -0.97, "hydrogen_bonds_accepted": 0}, {"atoms": "Si6–O10", "group": "OH", "length_ang": 1.641, "bond_order": 0.73, "charge": -0.92, "hydrogen_bonds_accepted": 1}], "imaginary_modes_counted_as_real_per_cm": ["16i"]}], "barrier": {"at_25_C_kJ_per_mol": {"ωB97M-V": 58.3, "PBE0-D3(BJ)": 58.1, "r²SCAN-D4": 53.5, "LC-ωPBE-D3(BJ)": 55.7, "ωB97M-V in C-PCM": 56.3}, "range_over_the_methods_kJ_per_mol": 4.8, "that_range_as_percent_of_ωB97M-V's_barrier": 8, "by_ωB97M-V_it_runs": "from the reactants' complex to saddle 1", "its_parts_by_ωB97M-V_kJ_per_mol": {"energy_in_a_vacuum": 50.3, "the_continuum": 10.4, "zero_point_energy": -8.8, "thermal_enthalpy": -6.3, "minus_T_times_entropy": 12.7}, "the_same_rise_by_the_structures'_B3LYP-D4_kJ_per_mol": 71.3}, "rates": [{"celsius": 25, "barrier_by_ωB97M-V_kJ_per_mol": 58.3, "log10_of_the_rate_per_second_with_1_mol_per_L_of_etchant_with_its_parts_together": {"ωB97M-V": 2.6, "PBE0-D3(BJ)": 2.6, "r²SCAN-D4": 3.4, "LC-ωPBE-D3(BJ)": 3.0, "ωB97M-V in C-PCM": 2.9}}, {"celsius": 80, "barrier_by_ωB97M-V_kJ_per_mol": 60.1, "log10_of_the_rate_per_second_with_1_mol_per_L_of_etchant_with_its_parts_together": {"ωB97M-V": 4.0, "PBE0-D3(BJ)": 4.0, "r²SCAN-D4": 4.9, "LC-ωPBE-D3(BJ)": 4.4, "ωB97M-V in C-PCM": 4.3}}], "net_reaction": {"about": "That bond's reaction with the neutral reagent, between separate molecules in the continuum with no explicit water, each at 1 mol/L but for water, which is pure. Against eight measured equilibria, ωB97M-V's net reactions are 28 kJ/mol (109%) too favourable for the four in which HF replaces a borate's OH, and 6 (47%) off on average for the rest.", "smiles": "O + O[Si](O)(O)O[Si](O)(O)O >> O[Si](O)(O)O + O[Si](O)(O)O", "free_energy_at_25_C_kJ_per_mol": {"ωB97M-V": 0.0, "PBE0-D3(BJ)": 0.2, "r²SCAN-D4": -0.7, "LC-ωPBE-D3(BJ)": 1.8, "CCSD(T)": 1.7, "ωB97M-V in C-PCM": 1.0}, "energy_without_thermal_terms_by_ωB97M-V_kJ_per_mol": 18.4}, "other_saddles_or_held_points": {"about": "These are the structures' own B3LYP-D4 energies, with no thermal terms, above the reactants' complex. None is on the paths above.", "list": [{"between": ["the reactants' complex", "an adduct"], "is_a_saddle": true, "energy_kJ_per_mol": 72.8, "changing_bonds_ang": ["Si–O 2.20"]}]}, "starts_in_the_search": 9069, "series": ["Si–OSi(OH)₃, with OH or F on the centre, in which what changes is the number of F groups on the centre", "Si(OH)–OSi(OH)₃, with OH or OSi(OH)₃ on the centre, in which what changes is the number of OSi(OH)₃ groups on the centre", "Si(OH)₃ bound to another Si through O, in which what changes is the group that leaves", "Si(OH)₃ bound to a glass's dopant through O, in which what changes is the group that leaves", "Si–OSi(OH)₃, with OH or CH₃ on the centre, in which what changes is the number of CH₃ groups on the centre", "M(OH)₃–OM(OH)₃, in which what changes is the element M", "M(OH)₃–OSi(OH)₃, in which what changes is the element M", "Si(OH)₃–OSi(OH)₃ with each etchant"], "structures_ang": {"the separate cluster": ["O -1.557 0.473 2.389", "Si -0.546 -0.387 1.442", "O -1.241 -1.705 0.764", "O 0.661 -0.760 2.476", "O -0.027 0.503 0.187", "Si 0.542 0.548 -1.333", "O -0.601 0.223 -2.450", "O 1.672 -0.627 -1.416", "O 1.112 2.045 -1.658", "H -2.380 0.815 2.008", "H -1.608 -2.391 1.341", "H 1.400 -1.299 2.157", "H -1.300 0.872 -2.620", "H 2.145 -0.771 -2.250", "H 1.728 2.463 -1.038"], "the reactants' complex": ["O -1.748 0.131 -1.373", "Si -1.525 0.979 0.034", "O -1.958 0.171 1.341", "O -2.336 2.388 -0.194", "O 0.074 1.395 0.105", "Si 1.302 1.599 1.161", "O 1.855 0.155 1.679", "O 0.834 2.583 2.381", "O 2.597 2.276 0.424", "O -1.465 1.668 3.488", "C 2.463 -2.505 -3.188", "N 2.134 -1.535 -2.094", "C 1.201 -2.182 -1.115", "C 3.395 -1.131 -1.389", "C 1.481 -0.320 -2.683", "O -4.523 -0.044 1.895", "O -0.160 -1.530 2.252", "O -4.959 2.300 0.569", "H -1.361 -0.755 -1.417", "H -2.163 2.336 3.556", "H -3.293 2.401 0.059", "H 1.167 -0.524 1.923", "H -0.007 2.336 2.850", "H 2.535 3.198 0.134", "H -1.731 1.087 2.713", "H 1.531 -2.793 -3.689", "H 2.944 -3.384 -2.742", "H 3.142 -2.015 -3.895", "H 0.979 -1.465 -0.319", "H 0.283 -2.464 -1.645", "H 1.692 -3.070 -0.702", "H 3.860 -2.028 -0.966", "H 3.136 -0.424 -0.594", "H 4.065 -0.660 -2.119", "H 1.225 0.366 -1.869", "H 2.186 0.149 -3.379", "H 0.574 -0.636 -3.210", "H -4.607 0.013 2.858", "H -3.533 -0.006 1.712", "H -0.300 -1.619 3.206", "H -0.902 -0.931 1.928", "H -4.911 1.476 1.119", "H -5.171 3.010 1.193"], "saddle 1": ["O -2.575 -0.237 1.019", "Si -1.816 1.001 0.226", "O -2.221 2.454 0.788", "O -2.285 0.745 -1.328", "O -0.200 0.793 0.340", "Si 1.296 1.486 0.426", "O 2.548 0.482 0.902", "O 1.478 3.160 0.312", "O 1.568 1.303 -1.289", "O -0.963 3.060 2.768", "C -1.236 -3.177 -0.639", "N 0.241 -3.053 -0.419", "C 0.807 -2.059 -1.390", "C 0.500 -2.584 0.982", "C 0.892 -4.386 -0.630", "O -0.513 2.236 -2.787", "O 1.054 1.797 2.298", "O -0.889 4.273 -0.829", "H -2.593 -0.194 1.985", "H -1.610 2.810 1.810", "H -1.724 1.229 -1.987", "H 2.950 0.013 0.157", "H 1.536 3.627 1.158", "H 2.362 1.755 -1.608", "H -0.749 4.005 2.742", "H -1.696 -2.197 -0.477", "H -1.634 -3.907 0.075", "H -1.407 -3.516 -1.668", "H 0.615 -2.419 -2.407", "H 0.319 -1.094 -1.221", "H 1.884 -1.973 -1.209", "H 0.068 -3.315 1.677", "H 0.032 -1.602 1.110", "H 1.583 -2.510 1.128", "H 1.971 -4.276 -0.468", "H 0.468 -5.097 0.089", "H 0.691 -4.713 -1.657", "H -0.696 3.064 -2.290", "H 0.282 1.871 -2.316", "H 0.104 2.410 2.565", "H 1.035 0.981 2.820", "H -1.479 3.712 -0.268", "H 0.002 4.044 -0.489"], "intermediate 1": ["O -1.348 1.070 -2.141", "Si -1.682 1.469 -0.585", "O -2.950 0.551 -0.115", "O -2.136 3.044 -0.460", "O -0.390 1.172 0.329", "Si 0.814 1.623 1.382", "O 2.133 0.601 1.636", "O 0.752 3.126 2.156", "O 1.649 2.439 -0.008", "O -2.552 -0.083 2.480", "C 0.606 -4.130 -0.448", "N 0.191 -2.691 -0.500", "C 1.361 -1.845 -0.902", "C -0.911 -2.524 -1.503", "C -0.294 -2.259 0.852", "O 0.132 4.482 -0.933", "O -0.060 0.817 2.700", "O 1.319 1.489 -2.500", "H -0.390 1.174 -2.381", "H -2.915 0.290 0.845", "H -1.403 3.682 -0.657", "H 2.858 0.737 1.010", "H 0.290 3.076 3.005", "H 2.490 2.857 0.222", "H -3.097 0.426 3.099", "H 1.412 -4.233 0.288", "H 0.957 -4.428 -1.443", "H -0.261 -4.732 -0.151", "H 1.040 -0.799 -0.925", "H 2.159 -1.980 -0.162", "H 1.699 -2.166 -1.894", "H -0.542 -2.850 -2.482", "H -1.195 -1.467 -1.536", "H -1.762 -3.141 -1.190", "H -0.568 -1.201 0.798", "H -1.162 -2.872 1.122", "H 0.518 -2.402 1.573", "H 0.307 4.554 -1.884", "H 0.745 3.765 -0.611", "H -1.619 0.257 2.607", "H 0.467 0.635 3.489", "H 1.524 1.799 -1.575", "H 1.816 0.665 -2.608"], "saddle 2": ["O 2.210 -1.843 -2.444", "Si 0.982 -0.924 -1.787", "O 0.468 0.168 -2.925", "O -0.226 -1.992 -1.521", "O 1.444 -0.085 -0.518", "Si 2.437 1.895 -0.251", "O 1.388 1.941 1.039", "O 3.279 3.321 0.078", "O 1.824 2.309 -1.731", "O 3.791 0.936 -0.173", "C -2.068 1.165 -0.647", "N -2.642 0.831 0.698", "C -2.042 -0.450 1.196", "C -2.334 1.938 1.662", "C -4.128 0.671 0.582", "O 3.450 -3.244 -0.186", "O -0.164 -3.299 0.864", "O 1.881 -1.641 1.567", "H 2.993 -1.364 -2.755", "H 0.422 -0.089 -3.857", "H -0.224 -2.506 -0.673", "H 0.786 1.182 1.019", "H 2.737 4.122 0.080", "H 1.281 1.653 -2.212", "H 3.567 0.001 -0.291", "H -2.521 2.100 -0.995", "H -2.300 0.346 -1.337", "H -0.985 1.278 -0.544", "H -2.466 -0.672 2.183", "H -0.956 -0.328 1.263", "H -2.287 -1.246 0.485", "H -1.246 2.046 1.732", "H -2.758 1.677 2.638", "H -2.785 2.863 1.283", "H -4.552 1.616 0.221", "H -4.336 -0.138 -0.128", "H -4.530 0.425 1.572", "H 3.070 -2.852 -0.996", "H 3.018 -2.745 0.538", "H 0.561 -2.766 1.275", "H 0.198 -4.195 0.783", "H 2.045 -1.138 2.378", "H 1.720 -0.971 0.836"], "the products' complex": ["O 0.380 -1.602 3.100", "Si 0.942 -1.008 1.656", "O 2.584 -1.246 1.696", "O 0.524 -2.025 0.424", "O 0.479 0.501 1.430", "Si -2.299 1.002 3.347", "O -3.141 1.382 1.993", "O -3.138 1.557 4.644", "O -0.802 1.640 3.342", "O -2.191 -0.626 3.527", "C 2.974 -0.485 -2.108", "N 1.940 0.482 -2.602", "C 2.368 1.038 -3.927", "C 1.791 1.599 -1.612", "C 0.629 -0.228 -2.757", "O -3.500 -2.149 1.786", "O -1.499 1.040 -0.125", "O -2.057 -1.559 -0.462", "H -0.523 -1.294 3.344", "H 3.070 -0.784 2.394", "H -0.386 -1.928 0.063", "H -2.629 1.341 1.145", "H -3.273 2.512 4.725", "H -0.208 1.232 2.612", "H -2.720 -1.207 2.908", "H 3.066 -1.299 -2.836", "H 3.927 0.047 -2.006", "H 2.649 -0.875 -1.137", "H 3.324 1.557 -3.795", "H 1.598 1.737 -4.274", "H 2.477 0.207 -4.634", "H 2.759 2.103 -1.512", "H 1.475 1.174 -0.652", "H 1.034 2.296 -1.989", "H 0.754 -1.031 -3.493", "H 0.342 -0.641 -1.785", "H -0.119 0.495 -3.102", "H -3.017 -1.994 0.935", "H -3.384 -3.092 1.977", "H -1.267 1.680 -0.813", "H -0.651 0.859 0.416", "H -2.338 -1.836 -1.347", "H -1.945 -0.573 -0.498"]}, "run_times": ["search by a learned potential (OrbMol-v2) plus a model of solvation (43 atoms): 1,127 s on 32 vCPUs (Intel Xeon).", "convergence of saddles, with the descents to their ends, by B3LYP-D4 in C-PCM water, in PySCF, 4 runs (43 atoms): 1,734 to 3,423 s each on 16 vCPUs (AMD EPYC, Intel Xeon).", "relaxation of the lowest candidates by B3LYP-D4 in C-PCM water, in PySCF, 3 runs (43 atoms): 1,159 to 1,529 s each on 16 vCPUs (AMD EPYC).", "vibrations by B3LYP-D4 in C-PCM water, in PySCF, 10 runs (43 atoms): 962 to 2,224 s each on 32 vCPUs (AMD EPYC, Intel Xeon).", "def2-TZVPD single points in PySCF, in four functionals in SMD water, and in ωB97M-V also in C-PCM and a vacuum, 7 runs (43 atoms): 935 to 1,408 s each on 16 vCPUs (AMD EPYC, Intel Xeon).", "search by a learned potential (OrbMol-v2) plus a model of solvation, 2 runs (15 to 28 atoms): 152 to 2,044 s each on 16 vCPUs (AMD EPYC).", "relaxation of the lowest candidates by B3LYP-D4 in C-PCM water, in PySCF, 2 runs (15 to 28 atoms): 308 to 419 s each on 8 vCPUs (AMD EPYC, Intel Xeon).", "vibrations by B3LYP-D4 in C-PCM water, in PySCF, 2 runs (15 to 28 atoms): 172 to 659 s each on 16 vCPUs (AMD EPYC).", "search by a learned potential (OrbMol-v2) plus a model of solvation, 2 runs (3 to 9 atoms): 10 to 208 s each on 4 vCPUs (AMD EPYC).", "relaxation of the lowest candidates by B3LYP-D4 in C-PCM water, in PySCF, 2 runs (3 to 9 atoms): 17 to 57 s each on 4 vCPUs (AMD EPYC).", "vibrations by B3LYP-D4 in C-PCM water, in PySCF, 2 runs (3 to 9 atoms): 7 to 62 s each on 4 vCPUs (AMD EPYC).", "def2-TZVPD single points in PySCF, in four functionals in SMD water, and in ωB97M-V also in C-PCM and a vacuum, 4 runs (3 to 28 atoms): 18 to 758 s each on 4 vCPUs (AMD EPYC, Intel Xeon)."]}